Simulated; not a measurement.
{"formula": "TiVMo14", "space_group": "Cmmm", "property": "relaxed structure and formation energy", "method": {"name": "r²SCAN", "program": "dft", "known_error": "On alloys and other crystals with few anions or none in our tests, it missed measured formation enthalpies by 0.05 eV per atom and volumes by 1.5% on average. Its competing phases and elements may have used any of our builds. Put on one zero, their energies agreed within 0.13 meV per atom in nine of ten, but about one magnetic run in fifty ended in another state."}, "notes": ["A learned potential took the relaxation's first steps, and DFT finished it. No distortion of lower symmetry was looked for, except any that an order of spins or orbitals brings, so the crystal may be unstable against one.", "The hull is built from a list of measured and predicted phases of these elements, in the same method. Most of those were relaxed by a learned potential and then loosely by DFT, which in a few left the potential's cell as it was.", "In our tests the cohesive energies of 22 transition metals missed by 0.4 eV per atom on average, and a compound carries its elements' errors in proportion.", "The states at the Fermi level are averaged over about 0.1 eV.", "A label such as Mo1 counts that element's sites, in the structure's order.", "The formation energy is relative to ω-Ti (lower in r²SCAN than its usual form), bcc V and bcc Mo.", "Our list of phases has no other structure of this formula, so none was compared."], "values": {"formation_energy_eV_per_atom": -0.066, "energy_above_hull_meV_per_atom": 11, "cohesive_energy_eV_per_atom": 5.58, "band_gap_eV": 0.0, "states_at_fermi_level_per_eV_per_atom": 0.51, "unenhanced_sommerfeld_coefficient_mJ_per_K2_per_mol_of_atoms": 1.2, "density_g_per_cm3": 9.67, "volume_Å3_per_atom": 15.48, "magnetic_order": "none", "dimensions_of_bonding": 3, "is_polar": false, "nearest_neighbours_Å": {"Mo–Mo": 2.7, "Ti–Mo": 2.72, "V–Mo": 2.72}, "neighbours": {"Ti": "12 Mo (4 at 2.72, 4 at 2.73 and 4 at 3.12 Å) and 2 V at 3.14 Å", "V": "12 Mo (8 at 2.72 and 4 at 3.13 Å) and 2 Ti at 3.14 Å", "Mo1, Mo2 and Mo4": "14 Mo (8 at 2.71 to 2.74 and 6 at 3.14 to 3.16 Å)", "Mo3": "10 Mo (4 at 2.70 and 6 at 3.14 Å), 2 Ti at 2.72 Å and 2 V at 2.72 Å", "Mo5": "12 Mo (8 at 2.70 to 2.74 and 4 at 3.14 to 3.16 Å), 1 Ti at 3.12 Å and 1 V at 3.13 Å", "Mo6": "12 Mo (6 at 2.71 to 2.73 and 6 at 3.12 to 3.16 Å), 1 V at 2.72 Å and 1 Ti at 2.73 Å"}, "lowest_mixture_of_other_formulas": [{"formula": "TiMo8", "space_group": "I4/mmm", "share_of_atoms": 0.482, "formation_energy_eV_per_atom": -0.084, "structure_is_from": "OQMD"}, {"formula": "VMo5", "space_group": "Cmmm", "share_of_atoms": 0.375, "formation_energy_eV_per_atom": -0.078, "structure_is_from": "Alexandria"}, {"formula": "TiMo15", "space_group": "Cmmm", "share_of_atoms": 0.143, "formation_energy_eV_per_atom": -0.049, "structure_is_by_analogy": true}], "energy_above_that_mixture_meV_per_atom": 11}, "structure": {"cell": {"a": 6.281, "b": 8.887, "c": 8.876}, "sites": [["Ti", "2a", 0, 0, 0], ["V", "2b", 0.5, 0, 0], ["Mo", "2c", 0.5, 0, 0.5], ["Mo", "2d", 0, 0, 0.5], ["Mo", "4e", 0.25, 0.25, 0], ["Mo", "4f", 0.25, 0.25, 0.5], ["Mo", "8n", 0, 0.2498, 0.2477], ["Mo", "8o", 0.2518, 0, 0.2506]], "relaxed_in": "r²SCAN", "before_relaxation": {"source": "a calculated one from the Alexandria database", "space_group": "Cmmm", "cell": {"a": 6.304, "b": 8.927, "c": 8.914}, "sites": [["Ti", "2a", 0, 0, 0], ["V", "2b", 0.5, 0, 0], ["Mo", "2c", 0.5, 0, 0.5], ["Mo", "2d", 0, 0, 0.5], ["Mo", "4e", 0.25, 0.25, 0], ["Mo", "4f", 0.25, 0.25, 0.5], ["Mo", "8n", 0, 0.2499, 0.2475], ["Mo", "8o", 0.2515, 0, 0.2497]]}}, "notes_on_the_results": {"notes": ["The relaxed crystal is itself among the listed phases, one from Alexandria.", "No lower state came from starting with parallel spins."]}, "run_times": {"relaxation_and_ground_state": ["The learned potential PET-OMat, first guess at the structure, which DFT may not use (16 atoms): 9 s on 4 vCPUs (AMD EPYC).", "r²SCAN single point, 2 runs (16 atoms): 12 s (144 k-points, light settings) and 25 s (48 k-points, spin-polarised) on 4 vCPUs (AMD EPYC).", "r²SCAN single point, 3 runs (16 atoms): from 10 s (144 k-points, spin-polarised, light settings) to 20 s (864 k-points) on 16 vCPUs (AMD EPYC), summing to 41 s.", "r²SCAN relaxation (16 atoms, 144 k-points, 6 steps): 15 s on 16 vCPUs (AMD EPYC).", "r²SCAN single point with band energies (16 atoms, 245 k-points, bands at 154 k-points): 19 s on 16 vCPUs (AMD EPYC).", "Together these used 23 vCPU-minutes."]}}